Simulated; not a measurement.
{"formula": "Bi2MgSe4", "space_group": "R-3m", "property": "Seebeck coefficient against doping and temperature", "of": {"carriers": "holes"}, "method": {"name": "Boltzmann equation at a constant relaxation time, on HSE06's bands with spin–orbit coupling, as our own script fitted them to its levels and r²SCAN's", "program": "The DFT code and BoltzTraP2 26.3.1", "known_error": "In our tests on 16 doped crystals with gaps under 1 eV in r²SCAN, it missed 66 measured coefficients by 20 μV/K in the median, and nine in ten by under 70. Our checks add no k-points between the lines that a note describes, so a value can occasionally be off by several times what they show, above all where many bands cross near an edge, as in a supercell."}, "notes": ["Each mass is that of one parabolic band with as many holes and the same conductivity or Seebeck coefficient. Those are of the holes alone, and count the undoped crystal's own among them.", "The values without an axis are for grains of all orientations side by side.", "While one sign of carrier conducts, the coefficient depends on how the relaxation time changes with energy, and not on its length. The second set of values has scattering in proportion to the density of states, which in doped crystals missed measurements by more, nearly always falling short, and sometimes had the wrong sign.", "Doping only moves the Fermi level in the static crystal's bands, which is crude at 10²¹ per cm³. Phonon drag and polarons are left out, and whether the crystal can be so doped or so heated isn't calculated.", "The remaining notes are on the crystal's structure and ground state.", "The ground state's two gaps alone don't show whether spin–orbit coupling has inverted the bands.", "Without spin–orbit coupling, the gap in r²SCAN+rVV10 of a compound of Pb, Bi or Po can be far wider than the real one, as it is in PbTe and Bi₂Te₃.", "With spin–orbit coupling a gap in r²SCAN+rVV10 is usually too narrow, unless the bands are inverted, so it needn't be nearer the real one than the gap without."], "caution": "Some of these results are doubtful; see the notes after them.", "structure": {"cell": {"a": 4.072, "c": 39.001}, "sites": [["Mg", "3a", 0, 0, 0], ["Bi", "6c", 0, 0, 0.4226], ["Se", "6c", 0, 0, 0.1296], ["Se", "6c", 0, 0, 0.2958]], "relaxed_in": "r²SCAN+rVV10", "starting_structure": "a guess, made by putting other elements into a known structure and scaling its cell"}, "values": {"net_doping_per_cm3": [1e+18, 1e+19, 1e+20, 1e+21], "seebeck_coefficient_microvolt_per_K": {"300 K": [361, 181, 70, 18], "600 K": [456, 284, 128, 74], "900 K": [48, 334, 184, 122]}, "seebeck_coefficient_with_scattering_by_density_of_states_microvolt_per_K": {"300 K": [292, 115, 17, -27], "600 K": [348, 200, 49, -16], "900 K": [-162, 210, 88, -1]}, "seebeck_coefficient_by_axis_microvolt_per_K": {"a": {"300 K": [363, 184, 77, 19], "600 K": [459, 295, 141, 70], "900 K": [-15, 342, 199, 117]}, "c": {"300 K": [356, 175, 57, 11], "600 K": [450, 264, 97, 105], "900 K": [295, 314, 141, 149]}}, "conductivity_over_relaxation_time_1e18_per_ohm_m_s": {"300 K": [0.069, 0.64, 4.7, 15], "600 K": [0.055, 0.52, 4.2, 18], "900 K": [0.13, 0.43, 3.5, 20]}, "conductivity_over_relaxation_time_by_axis_1e18_per_ohm_m_s": {"a": {"300 K": [0.065, 0.61, 4.8, 22], "600 K": [0.055, 0.52, 4.4, 24], "900 K": [0.15, 0.45, 3.9, 25]}, "c": {"300 K": [0.077, 0.71, 4.6, 2.4], "600 K": [0.056, 0.53, 3.7, 5.5], "900 K": [0.078, 0.37, 2.8, 8.7]}}, "undoped_seebeck_coefficient_microvolt_per_K": {"300 K": -346, "600 K": -195, "900 K": -136}, "undoped_seebeck_coefficient_with_scattering_by_density_of_states_microvolt_per_K": {"300 K": -639, "600 K": -356, "900 K": -250}, "undoped_seebeck_coefficient_by_axis_microvolt_per_K": {"a": {"300 K": -491, "600 K": -276, "900 K": -191}, "c": {"300 K": 214, "600 K": 172, "900 K": 165}}, "undoped_conductivity_over_relaxation_time_1e18_per_ohm_m_s": {"300 K": 3.5e-05, "600 K": 0.015, "900 K": 0.14}, "undoped_conductivity_over_relaxation_time_by_axis_1e18_per_ohm_m_s": {"a": {"300 K": 4.2e-05, "600 K": 0.018, "900 K": 0.17}, "c": {"300 K": 2.2e-05, "600 K": 0.0078, "900 K": 0.063}}, "undoped_carriers_of_each_sign_per_cm3": {"300 K": 160000000000000.0, "600 K": 8.5e+16, "900 K": 1e+18}, "fermi_level_below_the_valence_band_top_eV": {"300 K": [-0.04, 0.03, 0.16, 0.45], "600 K": [-0.15, -0.03, 0.14, 0.43], "900 K": [-0.26, -0.11, 0.09, 0.41]}, "conductivity_mass_in_electron_masses": {"300 K": [0.41, 0.44, 0.6, 1.9], "600 K": [0.52, 0.54, 0.67, 1.6], "900 K": [0.67, 0.68, 0.8, 1.4]}, "seebeck_mass_in_electron_masses": {"300 K": [0.35, 0.38, 0.52, 0.6], "600 K": [0.44, 0.45, 0.53, 1.3], "900 K": [0.53, 0.53, 0.6, 1.5]}, "highest_power_factor_over_relaxation_time_1e10_W_per_m_K2_s": {"300 K": 2.3, "600 K": 9.6, "900 K": 29}, "doping_at_that_power_factor_per_cm3": {"300 K": 8e+19, "600 K": 1e+21, "900 K": 1e+21}, "seebeck_coefficient_at_that_power_factor_microvolt_per_K": {"300 K": 77, "600 K": 74, "900 K": 122}, "with_a_coefficient_of_at_least_100_microvolt_per_K": {"highest_power_factor_over_relaxation_time_1e10_W_per_m_K2_s": {"300 K": 2.3, "600 K": 6.8}, "doping_at_that_power_factor_per_cm3": {"300 K": 4e+19, "600 K": 9e+19}, "seebeck_coefficient_at_that_power_factor_microvolt_per_K": {"300 K": 103, "600 K": 134}}, "gap_of_these_bands_eV": 0.51}, "ground_state": {"method": "r²SCAN+rVV10", "program": "dft", "energy_above_hull_meV_per_atom": 12, "magnetic_order": "none"}, "notes_on_the_results": {"notes": ["The bands are r²SCAN's, corrected by a fit to HSE06's own levels at 49 k-points. Near the edges the fit misses a point that is left out of it by about 1 meV, on average.", "The bands have a gap of 0.51 eV, against a gap of 0.38 eV in r²SCAN with spin–orbit coupling. HSE06 was made self-consistent on a thin k-mesh, which can widen a narrow gap by about 0.05 eV.", "The sums count the calculated bands' states within 1.2 eV of the band edges, with BoltzTraP2's limit on the Fermi function's argument (fd._FD_XMAX) set to 60. For the second set, our script finds the mean squared velocity at each energy in bins of 0.005 meV, on up to eight randomly shifted k-meshes.", "BoltzTraP2 interpolated the bands from 544 k-points that symmetry leaves distinct, and misses further points near the edges by about 1 meV. The crystal's lattice planes lie up to 13.0 Å apart, so each k-point near a band edge was put on a line of 16 across the zone, at right angles to those planes. As a check, the sums were repeated with lines of half as many, and with a Fourier series that is smoother from one line to the next, each time with other random shifts. That changes the given tables of Seebeck coefficients and conductivities by 4% or less, with a coefficient's size taken as at least 86 μV/K and at most 500.", "The undoped crystal's own electrons and holes change the coefficient by 10 μV/K or more up to 10¹⁸ per cm³ at 600 K and up to 10¹⁹ at 900 K, and the second set's often at heavier doping and lower temperature too. Those values hang on the gap, and on giving electrons and holes the same relaxation time.", "The undoped values hang on the gap, and the coefficient above all on the assumption that electrons and holes have the same relaxation time. At 300 and 600 K they hold only for a perfect crystal, since a real one's defects can outnumber so few carriers.", "The highest power factor is sought among the dopings of 10¹⁷ to 10²¹ per cm³ that give the coefficient the carriers' own sign, and leave the Fermi level within 0.5 eV of the gap. At 600 and 900 K it is still rising at one of those limits. At 300 and 600 K its coefficient is under 100 μV/K in size, so the carriers' own conduction of heat would leave a poor thermoelectric."]}, "run_times": {"this_property": ["r²SCAN single point, 2 runs (7 atoms): 7 s (64 k-points) and 13 s (256 k-points) on 4 vCPUs (AMD EPYC).", "r²SCAN single point with band energies, 2 runs (7 atoms, 64 k-points): 6 s (bands at 3 k-points) and 12 s (bands at 48 k-points) on 4 vCPUs (AMD EPYC).", "r²SCAN+SOC single point with band energies, 3 runs (7 atoms, 64 k-points): from 8 s (bands at 30 k-points) to 20 s (bands at 43 k-points) on 16 vCPUs, summing to 37 s.", "r²SCAN+SOC single point with band energies, 2 runs (7 atoms, 64 k-points): 21 s (bands at 4 k-points) and 31 s (bands at 12 k-points) on 4 vCPUs (Intel Xeon).", "Gaussian-process model of a hybrid's correction to the bands, 3 runs: 1 to 2 s each on 4 vCPUs (AMD EPYC), summing to 4 s.", "HSE06+SOC single point with band energies, 2 runs (7 atoms, 16 k-points, light settings): 85 s (bands at 25 k-points) and 1.7 min (bands at 20 k-points) on 16 vCPUs (AMD EPYC).", "r²SCAN+SOC single point with band energies, 4 runs (7 atoms, 64 k-points): from 22 s (bands at 117 k-points) to 47 s (bands at 118 k-points) on 16 vCPUs (Intel Xeon), summing to 2.5 min.", "BoltzTraP2, band interpolation and Boltzmann transport, 3 runs (7 atoms, 5 bands): from 12 s to 25 s (both of those: 544 irreducible k-points) on 4 vCPUs (AMD EPYC), summing to 51 s.", "Together these used 1.8 vCPU-hours."]}}